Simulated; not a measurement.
{"formula": "Ca4V2O9", "space_group": "P-3c1", "property": "large polarons", "method": {"name": "r²SCAN, by Fröhlich's model and Feynman's solution of it, from the band masses, the Born charges and the vibrations at Γ", "program": "dft", "known_error": "In our tests on six simple semiconductors and halides, the electrons' coupling lay within 20% of the value that follows from measurements in five (listed by Devreese, arXiv:cond-mat/0004497) and was half of it in CuCl (whose measured phonon we took from memory), and holes, edges of d or f bands and compounds of Pb, Bi or Po weren't tested."}, "notes": ["The remaining notes are on the crystal's structure and ground state.", "In our tests on thirteen oxides of pentavalent V, the gap in r²SCAN was from 13% narrower than the measured one to 30% wider, and more often wider."], "caution": "Some of these results are doubtful; see the notes after them.", "structure": {"cell": {"a": 5.496, "c": 14.283}, "sites": [["Ca", "4d", "1/3", "2/3", 0.0305], ["Ca", "4d", "1/3", "2/3", 0.3034], ["V", "4c", 0, 0, 0.1477], ["O", "6f", 0.2563, 0, 0.25], ["O", "12g", 0.0434, 0.3079, 0.9093]], "relaxed_in": "r²SCAN", "starting_structure": "a guess, made by putting other elements into a known structure and scaling its cell"}, "values": {"electron_frohlich_coupling": null, "electron_polaron_binding_meV": null, "electron_polaron_mass_m_e": null, "hole_frohlich_coupling": null, "hole_polaron_binding_meV": null, "hole_polaron_mass_m_e": null, "mean_longitudinal_polar_phonon_meV": null}, "ground_state": {"method": "r²SCAN", "program": "dft", "energy_above_hull_meV_per_atom": 125, "magnetic_order": "none"}, "notes_on_the_results": {"notes": ["A polar vibration is so soft that the coupling depends on small errors in the forces. The lowest polar one lies at 20 cm⁻¹, and its kinetic energy is 47% V, 31% Ca and 21% O. Adding (2.5 meV)² to the square of each vibration's energy changes the coupling by more than our limit of 8%.", "ε∞ is 4.39 and ε₀ is too large to be sure of, and 1/ε∞ − 1/ε₀, as a mean over directions, is 0.188. The longitudinal polar modes that screen most lie between 18 and 96 meV. One mean stands for them only roughly. Of all this, only ε∞ counts as a value.", "Electrons, at M: their bands are flat in some direction, so they have no mass, and the model doesn't apply.", "Holes, at Γ: their bands are flat in some direction, so they have no mass, and the model doesn't apply."]}, "run_times": {"this_property": ["r²SCAN DFPT Γ-point phonons, permittivity and Born charges with their ground state (30 atoms, 50 k-points, further k-points of its own for the field's response): 1.9 min on 16 vCPUs (Intel Xeon).", "r²SCAN single point with band energies, 2 runs (30 atoms, 36 k-points): 10 s (bands at 56 k-points) and 18 s (bands at 98 k-points) on 16 vCPUs (AMD EPYC).", "r²SCAN single point with band energies, 3 runs (30 atoms, 36 k-points): from 16 s (bands at 1 k-point) to 24 s (bands at 11 k-points) on 4 vCPUs (Intel Xeon), summing to 60 s.", "Together these used 41 vCPU-minutes."]}}